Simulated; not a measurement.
{"formula": "Ba3Au4In7", "space_group": "C2/m", "property": "relaxed structure and formation energy", "method": {"name": "r²SCAN", "program": "dft", "known_error": "On alloys and other crystals with few anions or none in our tests, it missed measured formation enthalpies by 0.05 eV per atom and volumes by 1.5% on average. Its competing phases and elements may have used any of our builds. Put on one zero, their energies agreed within 0.13 meV per atom in nine of ten, but about one magnetic run in fifty ended in another state."}, "notes": ["A learned potential took the relaxation's first steps, and DFT finished it. No distortion of lower symmetry was looked for, except any that an order of spins or orbitals brings, so the crystal may be unstable against one.", "The values with spin–orbit coupling rest on a further run, with no atom moved. All the others leave it out.", "The hull is built from a list of measured and predicted phases of these elements, in the same method. Most of those were relaxed by a learned potential and then loosely by DFT, which in a few left the potential's cell as it was.", "In our tests the cohesive energies of 22 transition metals missed by 0.4 eV per atom on average, and a compound carries its elements' errors in proportion.", "The states at the Fermi level are averaged over about 0.1 eV.", "A label such as Ba1 counts that element's sites, in the structure's order.", "The formation energy is relative to bcc Ba, fcc Au and tetragonal In.", "Our list of phases has no other structure of this formula, so none was compared."], "values": {"formation_energy_eV_per_atom": -0.598, "energy_above_hull_meV_per_atom": 47, "cohesive_energy_eV_per_atom": 3.21, "band_gap_eV": 0.0, "states_at_fermi_level_per_eV_per_atom": 0.55, "unenhanced_sommerfeld_coefficient_mJ_per_K2_per_mol_of_atoms": 1.31, "density_g_per_cm3": 8.89, "volume_Å3_per_atom": 26.74, "magnetic_order": "none", "formation_energy_with_spin_orbit_eV_per_atom": -0.605, "band_gap_with_spin_orbit_eV": 0.0, "states_at_fermi_level_with_spin_orbit_per_eV_per_atom": 0.55, "dimensions_of_bonding": 3, "is_polar": false, "nearest_neighbours_Å": {"Au–In": 2.81, "Ba–Au": 3.36}, "neighbours": {"Ba1": "6 Au (2 at 3.36 and 4 at 3.68 Å) and 10 In (2 at 3.72, 4 at 3.80 and 4 at 3.88 Å)", "Ba2": "6 Au at 3.45 to 4.00 Å and 10 In at 3.49 to 3.76 Å", "Au1": "6 In at 2.87 to 3.13 Å and 4 Ba (1 at 3.36, 2 at 3.45 and 1 at 3.91 Å)", "Au2": "5 In at 2.81 to 2.95 Å and 4 Ba (2 at 3.50 and 2 at 3.68 Å)", "In1": "2 Au at 3.10 Å, 6 In (2 at 3.25 and 4 at 3.28 Å) and 4 Ba at 3.76 Å [cuboctahedron]", "In2": "3 Au (2 at 2.86 and 1 at 2.95 Å), 5 In (1 at 3.25, 2 at 3.33 and 2 at 3.69 Å) and 4 Ba (2 at 3.52, 1 at 3.55 and 1 at 3.72 Å)", "In3": "4 Au (1 at 2.85, 2 at 2.87 and 1 at 2.98 Å), 1 In at 3.05 Å and 5 Ba (2 at 3.49, 1 at 3.63 and 2 at 3.80 Å)", "In4": "3 Au (1 at 2.81 and 2 at 3.13 Å), 5 In (1 at 3.05, 2 at 3.28 and 2 at 3.33 Å) and 4 Ba (1 at 3.52, 1 at 3.68 and 2 at 3.88 Å)"}, "lowest_mixture_of_other_formulas": [{"formula": "BaAuIn3", "space_group": "I4mm", "share_of_atoms": 0.714, "formation_energy_eV_per_atom": -0.616, "structure_is_by_analogy": true}, {"formula": "BaAu2In2", "space_group": "Pnma", "share_of_atoms": 0.179, "formation_energy_eV_per_atom": -0.658, "structure_is_from": "the Materials Project"}, {"formula": "BaAu2", "space_group": "P6/mmm", "share_of_atoms": 0.107, "formation_energy_eV_per_atom": -0.816, "structure_is_from": "the Materials Project"}], "energy_above_that_mixture_meV_per_atom": 47}, "structure": {"cell": {"a": 17.671, "b": 4.876, "c": 10.426, "beta": 123.55}, "sites": [["Ba", "2a", 0, 0, 0], ["Ba", "4i", 0.3064, 0, 0.3007], ["Au", "4i", 0.1295, 0, 0.8557], ["Au", "4i", 0.3401, 0, 0.7128], ["In", "2c", 0, 0, 0.5], ["In", "4i", 0.1567, 0, 0.4273], ["In", "4i", 0.3265, 0, 0.9728], ["In", "4i", 0.4973, 0, 0.708]], "relaxed_in": "r²SCAN", "before_relaxation": {"source": "a calculated one from the Alexandria database", "space_group": "C2/m", "cell": {"a": 17.835, "b": 4.888, "c": 10.742, "beta": 124.57}, "sites": [["Ba", "2a", 0, 0, 0], ["Ba", "4i", 0.307, 0, 0.3018], ["Au", "4i", 0.1265, 0, 0.8506], ["Au", "4i", 0.339, 0, 0.717], ["In", "2c", 0, 0, 0.5], ["In", "4i", 0.1558, 0, 0.4263], ["In", "4i", 0.3243, 0, 0.9738], ["In", "4i", 0.4964, 0, 0.708]]}}, "notes_on_the_results": {"notes": ["The relaxed crystal is itself among the listed phases, one from Alexandria.", "No moments survive from a start with parallel spins."]}, "run_times": {"relaxation_and_ground_state": ["The learned potential PET-MAD, first guess at the structure, which DFT may not use (14 atoms): 19 s on 4 vCPUs (AMD EPYC).", "r²SCAN single point, 2 runs (14 atoms): 23 s (96 k-points, light settings) and 25 s (36 k-points, spin-polarised) on 4 vCPUs (AMD EPYC).", "r²SCAN single point, 2 runs (14 atoms): 11 s (96 k-points, spin-polarised, light settings) and 17 s (240 k-points) on 16 vCPUs (AMD EPYC).", "r²SCAN relaxation (14 atoms, 120 k-points, 6 steps): 20 s on 16 vCPUs (AMD EPYC).", "r²SCAN single point with band energies (14 atoms, 135 k-points, bands at 180 k-points): 27 s on 16 vCPUs (AMD EPYC).", "r²SCAN single point with density of states (14 atoms, 54 k-points, 432-point k-mesh for the density of states): 19 s on 16 vCPUs (AMD EPYC).", "r²SCAN+SOC single point with density of states (14 atoms, 54 k-points, 432-point k-mesh for the density of states): 70 s on 16 vCPUs (AMD EPYC).", "Together these used 48 vCPU-minutes."]}}